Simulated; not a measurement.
{"title": "HF turning OH into H₂O, on GaAs(110), with one OH on each top Ga and one H on each top As", "sort": "an anion's removal by an acid", "process": "chemical etching, by neutral molecules or atoms in a vacuum, with no ions, light or solvent", "equation": "*Ga + *OH + HF(g) → *Ga–F + H₂O(g)", "notation": "A star marks an atom that is bound to the rest of the solid, a dot a dangling bond, and (g) one molecule or atom in the gas.", "surface": "GaAs(110), with one OH on each top Ga and one H on each top As.", "molecules": ["HF, hydrogen fluoride"], "series": [{"series": "A molecule parts over two of the surface's atoms (the proton's relay: none; the surface: GaAs(110), with one OH on each top Ga and one H on each top As; the atoms to which its halves are drawn: Ga and OH)", "what_changes": "the etchant", "here": "HF"}, {"series": "A molecule parts over two of the surface's atoms (the etchant: HF; the surface: GaAs(110), with one OH on each top Ga and one H on each top As; the atoms to which its halves are drawn: Ga and OH)", "what_changes": "the proton's relay", "here": "none"}, {"series": "A molecule parts over two of the surface's atoms (the etchant: HF; the proton's relay: none; the atoms to which its halves are drawn: a cation and OH)", "what_changes": "the surface and its site", "here": "GaAs(110), with one OH on each top Ga and one H on each top As; Ga and OH"}], "method": {"slab": "The slab was cut from the bulk crystal, with 5 atomic layers and the same ending on its back. That and the lowest 2 atomic layers are held. The best arrangements from annealing with the learned potential PET-MAD-S were at most 0.01 eV lower in DFT. For this record DFT relaxed all but the 42 held atoms of the slab's 96 (Ga₃₀As₃₀H₂₄O₁₂), in a periodic cell of 11.98 by 11.30 Å at 90° (1.35 nm²) that is 25 Å high.", "dft": "Plane-wave PAW DFT, with a cutoff of 570 eV (around which the plane waves fade out), a 2×2 mesh of k-points shifted from Γ by 0.5 and 0.5 of a step, Gaussian smearing of 0.01 eV and a dipole correction. Each gas is one molecule in a box, at the same cutoff. Structures were converged on r²SCAN+rVV10's own forces, to 0.03 eV/Å unless a doubt says otherwise, by our optimiser, in which a learned potential only chooses the next point. Each energy is then a single point with a search for lower electronic states, magnetic ones included. The values in HSE06-D3(BJ), rev-vdW-DF2, RPBE and ωB97M-V are such single points on r²SCAN+rVV10's structures, and not those methods' own minima or saddles. RPBE has no dispersion term, so can put a state that dispersion binds, as it does a large adsorbed molecule, far too high.", "search": "Paths were searched with the potential PET-MAD (PET-MAD-S 1.6, learned from r²SCAN without spin), with D3(BJ) added. From 1 choice of reacting atoms it relaxed 177 poses with the bonds half made, tried to climb from 26 of them to saddles, and drove the bonds from 16 other starts, and found 42 paths, repeats included. 5 of the lowest paths were then tried in DFT. The record gives one that runs downhill from the gas if there is one, and otherwise the lowest, preferring those without side reactions. Each saddle has a negative curvature in DFT, and was followed down on both sides. A lower path, or another reaction altogether, may exist. Any barrier between the gas and the path's start wasn't searched for in DFT. Beside those counts, a second search from 34 new starts, with another learned potential, offered DFT two further paths. The lowest product was also sought by a second search, from new starts.", "zero_point_terms": "They are harmonic, from the vibrations of 10 atoms at and around the reacting bonds, with all the others held.", "warnings": "The optimiser's points go through the program's interface for dynamics, which can warn of a trajectory's energy whenever the search jumps to an unrelated structure. A real change of electronic state at a given structure shows against its single point, and is then listed as a doubt."}, "known_errors": ["This sort of step hasn't been checked against measurements. Where 17 saddles from the same search were set against experiments, mostly for small molecules on silicon and metals, r²SCAN+rVV10's energy from the gas was off by 0.38 eV on average (70% of their mean size), and too low in 16.", "In a random 44 steps with a whole barrier, a harder search from another seed moved that by a mean 0.04 eV (3%), and lowered no highest saddle by over 0.05 eV, but in two it found only a barrier 0.3 or 0.5 eV (5 or 48%) higher. Of eight with a partial or stray path, it lowered one by 1.05 eV (75% of those barriers' mean). Of 11 with no barrier, it gave a saddle in one. ", "Energies are electronic ones, extrapolated to no smearing, with no zero-point, thermal or entropy terms and no spin–orbit coupling. They hold for this slab and coverage, and the slab's size wasn't varied for this case."], "reacting_bonds": {"mechanism_searched": "The molecule's F goes to Ga. Its H goes to OH, which leaves as H₂O.", "site_and_mechanism": "over two bonded atoms", "bonds_to_form": ["Ga49–F97", "O61–H98"], "bonds_to_break": ["F97–H98"], "bonds_free_to_break_or_stay": ["O61–Ga49"]}, "outcome": "One saddle was found on the path. The step's largest rise is from the path's end to the products apart.", "values": [{"quantity": "barrier", "definition": "The energy of the saddle less that of the path's start.", "eV": {"r²SCAN+rVV10": 0.31, "HSE06-D3(BJ)": 0.41, "rev-vdW-DF2": 0.33, "RPBE": 0.55, "ωB97M-V": 0.35}, "agreement": "The slab's 4 methods with dispersion span 0.10 eV, or 32% of r²SCAN+rVV10's value.", "zero_point_term_to_add_eV": {"r²SCAN+rVV10": -0.02}}, {"quantity": "saddle's energy from the gas", "definition": "The energy of the saddle less that of the reactants apart. It's negative where the saddle lies below the gas's level.", "eV": {"r²SCAN+rVV10": -0.59, "HSE06-D3(BJ)": -0.44, "rev-vdW-DF2": -0.51, "RPBE": 0.05, "ωB97M-V": -0.45}, "agreement": "The slab's 4 methods with dispersion agree on the sign, and span 0.15 eV, or 25% of r²SCAN+rVV10's value. RPBE, without dispersion, has the opposite sign to r²SCAN+rVV10.", "zero_point_term_to_add_eV": {"r²SCAN+rVV10": 0.07}}, {"quantity": "reverse barrier", "definition": "The energy of the saddle less that of the path's end.", "eV": {"r²SCAN+rVV10": 0.41, "HSE06-D3(BJ)": 0.38, "rev-vdW-DF2": 0.33, "RPBE": 0.36, "ωB97M-V": 0.43}, "agreement": "The slab's 4 methods with dispersion span 0.10 eV, or 24% of r²SCAN+rVV10's value.", "zero_point_term_to_add_eV": {"r²SCAN+rVV10": -0.05}}, {"quantity": "largest rise", "definition": "Each method's own largest rise from one state to a later one, between the reactants and the products, among the states that it calculated. In r²SCAN+rVV10 it's from the path's end to the products apart.", "eV": {"r²SCAN+rVV10": 0.6, "HSE06-D3(BJ)": 0.5, "rev-vdW-DF2": 0.46, "RPBE": 0.55, "ωB97M-V": 0.5}, "agreement": "The slab's 4 methods with dispersion span 0.14 eV, or 23% of r²SCAN+rVV10's value.", "zero_point_term_to_add_eV": {"r²SCAN+rVV10": -0.1}}, {"quantity": "adsorption energy", "definition": "The energy of the path's start less that of the reactants apart. It's negative where the gas binds, before it reacts. Only places near the reacting sites were searched.", "eV": {"r²SCAN+rVV10": -0.89, "HSE06-D3(BJ)": -0.84, "rev-vdW-DF2": -0.84, "RPBE": -0.5, "ωB97M-V": -0.8}, "agreement": "The slab's 4 methods with dispersion agree on the sign, and span 0.09 eV, or 10% of r²SCAN+rVV10's value. RPBE, without dispersion, has the same sign as r²SCAN+rVV10.", "zero_point_term_to_add_eV": {"r²SCAN+rVV10": 0.09}}, {"quantity": "reaction energy", "definition": "The energy of the products apart less that of the reactants apart. It's negative where the step releases energy. The surface after was relaxed from this path's end, and may not be in its lowest form.", "eV": {"r²SCAN+rVV10": -0.4, "HSE06-D3(BJ)": -0.35, "rev-vdW-DF2": -0.38, "RPBE": -0.45, "ωB97M-V": -0.38}, "agreement": "The slab's 4 methods with dispersion agree on the sign, and span 0.05 eV, or 13% of r²SCAN+rVV10's value. RPBE, without dispersion, has the same sign as r²SCAN+rVV10.", "zero_point_term_to_add_eV": {"r²SCAN+rVV10": 0.02}}, {"quantity": "reaction energy before anything leaves", "definition": "The energy of the path's end less that of the reactants apart.", "eV": {"r²SCAN+rVV10": -1.0, "HSE06-D3(BJ)": -0.82, "rev-vdW-DF2": -0.84, "RPBE": -0.32, "ωB97M-V": -0.87}, "agreement": "The slab's 4 methods with dispersion agree on the sign, and span 0.18 eV, or 18% of r²SCAN+rVV10's value. RPBE, without dispersion, has the same sign as r²SCAN+rVV10.", "zero_point_term_to_add_eV": {"r²SCAN+rVV10": 0.12}}, {"quantity": "desorption energy of what leaves", "definition": "The energy of the products apart less that of the path's end. It includes the surface's relaxation afterwards, and no barrier to it was searched for.", "eV": {"r²SCAN+rVV10": 0.6, "HSE06-D3(BJ)": 0.47, "rev-vdW-DF2": 0.46, "RPBE": -0.13, "ωB97M-V": 0.5}, "agreement": "The slab's 4 methods with dispersion agree on the sign, and span 0.14 eV, or 23% of r²SCAN+rVV10's value. RPBE, without dispersion, has the opposite sign to r²SCAN+rVV10.", "zero_point_term_to_add_eV": {"r²SCAN+rVV10": -0.1}}], "rate_constants": {"about": "log₁₀ of rates in s⁻¹ over one saddle at one site, by harmonic transition-state theory. Each takes its method's energies, and r²SCAN+rVV10's quantum vibrations of the atoms that the zero-point terms cover, with those under 50 cm⁻¹ raised to that. The spread is that of the methods with dispersion. It isn't the whole error, since tunnelling, other paths, anharmonic motion and the other atoms' entropy are left out. None is given where a barrier is too low for the theory, or from a molecule that the method binds by under 3kT. They haven't been checked against measurements, and aren't rates of growth or etching.", "tables": [{"of": "From the gas over the saddle. It's for a free site and an ideal gas at 1 Torr, and holds while adsorbed molecules mostly desorb again. None is given where they would mostly fill the site. The products lie above this saddle, so the whole step can be far slower.", "rates": [{"celsius": 600, "log10_per_second": {"r²SCAN+rVV10": 4.7, "HSE06-D3(BJ)": 3.8, "rev-vdW-DF2": 4.3, "RPBE": 1.1, "ωB97M-V": 3.9}, "spread_in_decades": 0.9}]}, {"of": "From the path's start over the saddle. The molecule can desorb instead, so this doesn't rank gases by how readily they react. The products lie above this saddle, so the whole step can be far slower.", "rates": [{"celsius": 25, "log10_per_second": {"r²SCAN+rVV10": 7.2, "HSE06-D3(BJ)": 5.5, "rev-vdW-DF2": 6.7, "RPBE": 3.0, "ωB97M-V": 6.4}, "spread_in_decades": 1.7}, {"celsius": 250, "log10_per_second": {"r²SCAN+rVV10": 9.2, "HSE06-D3(BJ)": 8.2, "rev-vdW-DF2": 9.0, "RPBE": 6.9, "ωB97M-V": 8.8}, "spread_in_decades": 1.0}, {"celsius": 600, "log10_per_second": {"r²SCAN+rVV10": 10.3, "HSE06-D3(BJ)": 9.7, "rev-vdW-DF2": 10.1, "RPBE": 8.9, "ωB97M-V": 10.0}, "spread_in_decades": 0.6}]}, {"of": "Backwards from the path's end over the saddle. The molecule can desorb instead, so this doesn't rank gases by how readily they react.", "rates": [{"celsius": 25, "log10_per_second": {"r²SCAN+rVV10": 6.3, "HSE06-D3(BJ)": 6.8, "rev-vdW-DF2": 7.7, "RPBE": null, "ωB97M-V": 6.1}, "spread_in_decades": 1.6}, {"celsius": 250, "log10_per_second": {"r²SCAN+rVV10": 9.0, "HSE06-D3(BJ)": 9.3, "rev-vdW-DF2": 9.8, "RPBE": null, "ωB97M-V": 8.8}, "spread_in_decades": 1.0}, {"celsius": 600, "log10_per_second": {"r²SCAN+rVV10": 10.4, "HSE06-D3(BJ)": 10.6, "rev-vdW-DF2": 10.8, "RPBE": null, "ωB97M-V": 10.3}, "spread_in_decades": 0.5}]}]}, "notes": ["A separate search over sites and conformers found no product of this equation alone that lies more than 0.05 eV below this path's."], "states": {"about": "All of these are r²SCAN+rVV10's, unless a key names another method. An atom's number is its place in the cell, and a bonded neighbour is any atom within about 1.3 times the sum of the covalent radii, which at a saddle can be a mere contact. Energies count from the surface before the step, with any arriving gas far away. An imaginary wavenumber is from DFT's curvature along a direction that the optimiser's model gave, so its size is a lower limit. Stiff vibrations are the harmonic ones above 1300 cm⁻¹, of the atoms around the reacting bonds alone. A slab's gap and edges are those of the whole thin slab at its k-points, surface states and underside included, so they aren't the material's own. Those points omit Γ, so they can overstate even the slab's gap, and serve only to compare states. Where a molecule has no bound empty level, its LUMO is a state of its box. The dipole is the whole cell's, and is positive where its positive end is on top.", "in_order": [{"state": "the surface before the step", "is": "a minimum", "lengths_Å": {"O61–Ga49": 1.81}, "stiff_vibrations_per_cm": [2224, 2226, 3816], "bonded_neighbours_Å": {"Ga49": "O61 1.81, As59 2.44, As55 2.44, As43 2.45", "O61": "H62 0.96, Ga49 1.81"}, "bader_charges_e": {"Ga49": 1.15, "O61": -1.22}, "gap_eV": {"r²SCAN+rVV10": 2.64, "HSE06-D3(BJ)": 3.11}, "band_edges_from_the_vacuum_eV": {"r²SCAN+rVV10": {"highest_filled": -5.56, "lowest_empty": -2.92}, "HSE06-D3(BJ)": {"highest_filled": -5.82, "lowest_empty": -2.71}}, "dipole_e_Å": 0.0}, {"state": "the arriving gas", "is": "a molecule of HF", "lengths_Å": {"F97–H98": 0.92}, "stiff_vibrations_per_cm": [4095], "bonded_neighbours_Å": {"F97": "H98 0.92", "H98": "F97 0.92"}, "bader_charges_e": {"F97": -0.72, "H98": 0.72}, "homo_lumo_gap_eV": {"r²SCAN+rVV10": 9.73, "HSE06-D3(BJ)": 10.74}}, {"state": "the path's start", "is": "a minimum", "energy_eV": -0.89, "lengths_Å": {"Ga49–F97": 3.67, "O61–H98": 1.43, "F97–H98": 1.0, "O61–Ga49": 1.85}, "stiff_vibrations_per_cm": [2227, 2237, 2599, 3708], "bonded_neighbours_Å": {"Ga49": "O61 1.85, As55 2.42, As59 2.44, As43 2.45", "O61": "H62 0.97, Ga49 1.85", "F97": "H98 1.00", "H98": "F97 1.00"}, "bader_charges_e": {"Ga49": 1.12, "O61": -1.26, "F97": -0.79, "H98": 0.73, "sum over the atoms from the gas": -0.06}, "gap_eV": {"r²SCAN+rVV10": 2.63, "HSE06-D3(BJ)": 3.1}, "dipole_e_Å": -0.16}, {"state": "the saddle", "is": "a saddle", "energy_eV": -0.59, "lengths_Å": {"Ga49–F97": 2.52, "O61–H98": 1.07, "F97–H98": 1.33, "O61–Ga49": 1.93}, "angles_deg": {"H98–F97–Ga49": 62, "O61–Ga49–F97": 60, "F97–H98–O61": 145, "Ga49–O61–H98": 91}, "imaginary_wavenumber_per_cm": 165, "stiff_vibrations_per_cm": [1309, 2228, 2233, 2241, 3347], "bonded_neighbours_Å": {"Ga49": "O61 1.93, As59 2.42, As55 2.44, As43 2.46", "O61": "H62 0.99, H98 1.07, Ga49 1.93", "F97": "none", "H98": "O61 1.07"}, "bader_charges_e": {"Ga49": 1.14, "O61": -1.28, "F97": -0.81, "H98": 0.68}, "gap_eV": {"r²SCAN+rVV10": 2.61, "HSE06-D3(BJ)": 3.08}, "dipole_e_Å": -0.06}, {"state": "the path's end", "is": "a minimum", "energy_eV": -1.0, "lengths_Å": {"Ga49–F97": 1.87, "O61–H98": 0.96, "F97–H98": 2.18, "O61–Ga49": 2.07}, "stiff_vibrations_per_cm": [1616, 2206, 2223, 2664, 3797], "bonded_neighbours_Å": {"Ga49": "F97 1.87, O61 2.07, As43 2.48, As59 2.49, As55 2.55", "O61": "H98 0.96, H62 1.02, Ga49 2.07", "F97": "Ga49 1.87", "H98": "O61 0.96"}, "bader_charges_e": {"Ga49": 1.32, "O61": -1.25, "F97": -0.8, "H98": 0.61}, "gap_eV": {"r²SCAN+rVV10": 2.58, "HSE06-D3(BJ)": 3.05}, "dipole_e_Å": 0.12}, {"state": "the surface after the step", "is": "a minimum", "lengths_Å": {"Ga49–F97": 1.79}, "stiff_vibrations_per_cm": [2227, 2231], "bonded_neighbours_Å": {"Ga49": "F97 1.79, As59 2.43, As43 2.44, As55 2.44", "F97": "Ga49 1.79"}, "bader_charges_e": {"Ga49": 1.16, "F97": -0.76}, "gap_eV": {"r²SCAN+rVV10": 2.65, "HSE06-D3(BJ)": 3.12}, "band_edges_from_the_vacuum_eV": {"r²SCAN+rVV10": {"highest_filled": -5.6, "lowest_empty": -2.96}, "HSE06-D3(BJ)": {"highest_filled": -5.87, "lowest_empty": -2.75}}, "dipole_e_Å": -0.03}, {"state": "the leaving gas", "is": "a molecule of H₂O", "lengths_Å": {"O61–H98": 0.96}, "stiff_vibrations_per_cm": [1641, 3810, 3913], "bonded_neighbours_Å": {"O61": "H98 0.96, H62 0.96", "H98": "O61 0.96"}, "bader_charges_e": {"O61": -1.14, "H98": 0.57}, "homo_lumo_gap_eV": {"r²SCAN+rVV10": 7.22, "HSE06-D3(BJ)": 7.97}}]}, "structures": {"about": "Positions in Å of the reacting groups and the atoms that hold them, with the vacuum along +z. The minima and saddles are r²SCAN+rVV10's. The slab is periodic in its plane, so two bonded atoms may be printed a cell apart.", "the path's start": "As43 3.99 9.89 13.99; Ga49 4.07 11.32 15.98; As55 6.01 12.76 15.85; As59 2.00 12.61 15.97; O61 4.28 10.23 17.45; H62 5.19 10.21 17.78; F97 2.30 9.51 18.62; H98 3.15 9.80 18.21", "the saddle": "As43 3.99 9.89 14.07; Ga49 4.02 11.37 16.03; As55 5.99 12.80 15.80; As59 1.98 12.68 15.97; O61 4.64 10.65 17.71; H62 5.56 10.31 17.73; F97 2.59 9.72 17.28; H98 3.80 10.00 17.76", "the path's end": "As43 4.00 9.89 14.06; Ga49 3.93 11.12 16.21; As55 5.90 12.70 15.86; As59 2.02 12.70 15.95; O61 5.12 10.45 17.76; H62 6.13 10.31 17.72; F97 2.78 9.96 17.11; H98 4.67 9.70 18.16"}, "run_times": ["search for the step's paths with the learned potential PET-MAD and D3(BJ) (98 atoms): 2,350 s on 16 vCPUs (AMD EPYC).", "starts for a second search with the learned potential PET-MAD and D3(BJ) (98 atoms): 424 s on 8 vCPUs (AMD EPYC).", "searches for saddles and their ends with a learned potential, and not DFT (98 atoms): 43 s on one shared H100.", "single points on a second search's paths with the learned potential PET-MAD and D3(BJ) (98 atoms): 92 s on 4 vCPUs (Intel Xeon).", "r²SCAN+rVV10 relaxation, with the learned potential PET-MAD choosing the steps, 8 runs (95 to 98 atoms): 68 to 338 s each on 16 vCPUs (AMD EPYC, AMD EPYC 9755, Intel Xeon).", "r²SCAN+rVV10 single point, with a search for lower electronic states, 11 runs (95 to 98 atoms): 165 to 502 s each on 16 vCPUs (AMD EPYC, AMD EPYC 9755, Intel Xeon, Intel Xeon 6975P-C).", "r²SCAN+rVV10 relaxation of a molecule in the DFT code, with the learned potential PET-MAD choosing the steps, 2 runs (2 to 3 atoms): 11 to 22 s each on 8 vCPUs (AMD EPYC, Intel Xeon).", "r²SCAN+rVV10 single point of a molecule in the DFT code, with a search for lower electronic states, 2 runs (2 to 3 atoms): 13 to 17 s each on 8 vCPUs (AMD EPYC).", "r²SCAN+rVV10 search for saddles and their ends in the DFT code, with the learned potential PET-MAD choosing the steps (98 atoms): 2,280 s on 16 vCPUs (Intel Xeon).", "search for the lowest product with the learned potential PET-MAD and D3(BJ) (98 atoms): 184 s on 16 vCPUs (AMD EPYC).", "first guesses at the step's saddles with the learned potential PET-MAD and D3(BJ) (98 atoms): 439 s on 16 vCPUs (AMD EPYC).", "relaxations with a learned potential, and not DFT (95 atoms): 15 s on one shared H100.", "checks of the proposed structures with the learned potential PET-MAD and D3(BJ) (98 atoms): 22 s on 8 vCPUs (Intel Xeon).", "relaxations with the learned potential PET-MAD and D3(BJ) (95 atoms): 32 s on 8 vCPUs (Intel Xeon).", "rev-vdW-DF2 single point of a molecule in the DFT code, with a search for lower electronic states, 2 runs (2 to 3 atoms): 9 to 28 s each on 8 vCPUs (AMD EPYC, Intel Xeon).", "RPBE single point of a molecule in the DFT code, with a search for lower electronic states, 2 runs (2 to 3 atoms): 6 to 14 s each on 8 vCPUs (AMD EPYC, Intel Xeon).", "HSE06-D3(BJ) single point of a molecule in the DFT code, with a search for lower electronic states, 2 runs (2 to 3 atoms): 12 to 26 s each on 8 vCPUs (AMD EPYC, Intel Xeon).", "ωB97M-V single point of a molecule in the DFT code, with a search for lower electronic states, 2 runs (2 to 3 atoms): 30 to 83 s each on 8 vCPUs (AMD EPYC, Intel Xeon).", "rev-vdW-DF2 single point, with a search for lower electronic states (96 atoms): 193 s on 16 vCPUs (Intel Xeon).", "RPBE single point, with a search for lower electronic states (96 atoms): 96 s on 16 vCPUs (AMD EPYC).", "HSE06-D3(BJ) single point, with a search for lower electronic states (96 atoms): 1,103 s on 16 vCPUs (Intel Xeon).", "a run of the DFT code that needed more memory, 2 runs (95 to 96 atoms): 1,340 to 2,908 s each on 16 vCPUs (AMD EPYC, AMD EPYC 9755).", "ωB97M-V single point, with a search for lower electronic states (96 atoms): 83 s on one H100.", "rev-vdW-DF2 single points on 4 structures in the DFT code, with a search for lower electronic states (98 atoms): 731 s on 16 vCPUs (Intel Xeon).", "RPBE single points on 4 structures in the DFT code, with a search for lower electronic states (98 atoms): 1,075 s on 16 vCPUs (Intel Xeon).", "HSE06-D3(BJ) single points on 4 structures in the DFT code, with a search for lower electronic states (98 atoms): 10,722 s on 16 vCPUs (Intel Xeon).", "ωB97M-V single points on 4 structures in the DFT code, with a search for lower electronic states (98 atoms): 324 s on one H100.", "r²SCAN+rVV10 force constants by finite differences in the DFT code, 5 runs (95 to 98 atoms): 960 to 2,963 s each on 16 vCPUs (AMD EPYC, Intel Xeon).", "r²SCAN+rVV10 force constants by finite differences in the DFT code, 2 runs (2 to 3 atoms): 25 to 100 s each on 8 vCPUs (AMD EPYC, Intel Xeon)."]}